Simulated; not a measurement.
{"formula": "Sr6CdZr(BO3)6", "space_group": "R-3", "property": "relaxed structure and formation energy", "method": {"name": "r²SCAN", "program": "dft", "known_error": "On oxides and halides in our tests, it missed measured formation enthalpies by 0.07 eV per atom and volumes by 1% on average. Its competing phases and elements may have used any of our builds. Put on one zero, their energies agreed within 0.13 meV per atom in nine of ten, but about one magnetic run in fifty ended in another state."}, "notes": ["A learned potential took the relaxation's first steps, and DFT finished it. No distortion of lower symmetry was looked for, except any that an order of spins or orbitals brings, so the crystal may be unstable against one.", "The hull is built from a list of measured and predicted phases of these elements, in the same method. Most of those were relaxed by a learned potential and then loosely by DFT, which in a few left the potential's cell as it was.", "In our tests the cohesive energies of 22 transition metals missed by 0.4 eV per atom on average, and a compound carries its elements' errors in proportion.", "A label such as O1 counts that element's sites, in the structure's order.", "Our list of phases has no other structure of this formula, so none was compared.", "The gap in r²SCAN is typically 20 to 30% too narrow, by our tests."], "values": {"formation_energy_eV_per_atom": -2.989, "energy_above_hull_meV_per_atom": 0, "cohesive_energy_eV_per_atom": 6.3, "band_gap_eV": 4.76, "gap_is_direct": false, "least_direct_gap_eV": 4.83, "density_g_per_cm3": 4.45, "volume_Å3_per_atom": 12.61, "magnetic_order": "none", "dimensions_of_bonding": 3, "is_polar": false, "nearest_neighbours_Å": {"B–O": 1.36, "Zr–O": 2.07, "Cd–O": 2.34, "Sr–O": 2.48}, "neighbours": {"Sr": "9 O at 2.48 to 2.90 Å [1 more O at 3.48 Å]", "Cd": "6 O at 2.34 Å [CdO₆ octahedron, angles 87 to 93°]", "Zr": "6 O at 2.07 Å [ZrO₆ octahedron, angles 86 to 94°]", "B": "3 O (1 at 1.36, 1 at 1.37 and 1 at 1.41 Å)", "O1": "1 B at 1.36 Å and 4 Sr at 2.51 to 2.86 Å", "O2": "1 B at 1.37 Å, 1 Cd at 2.34 Å and 2 Sr at 2.48 and 2.63 Å", "O3": "1 B at 1.41 Å, 1 Zr at 2.07 Å (B–O–Zr 138°) and 3 Sr (1 at 2.72, 1 at 2.89 and 1 at 2.90 Å)"}, "shortest_distances_of_other_pairs_Å": {"Sr–B": 2.92, "Sr–Zr": 3.5, "Sr–Sr": 3.77, "Sr–Cd": 3.95}, "lowest_mixture_of_other_formulas": [{"formula": "Sr3(BO3)2", "space_group": "R-3c", "share_of_atoms": 0.494, "formation_energy_eV_per_atom": -3.097, "structure_is_from": "the Materials Project"}, {"formula": "SrCdB2O5", "space_group": "C2/c", "share_of_atoms": 0.281, "formation_energy_eV_per_atom": -2.563, "structure_is_from": "the Materials Project"}, {"formula": "SrZr(BO3)2", "space_group": "R-3", "share_of_atoms": 0.176, "formation_energy_eV_per_atom": -3.171, "structure_is_from": "OQMD"}, {"formula": "Sr2Zr7O16", "space_group": "R-3", "share_of_atoms": 0.049, "formation_energy_eV_per_atom": -3.688, "structure_is_from": "the Materials Project"}], "energy_above_that_mixture_meV_per_atom": 0}, "structure": {"cell": {"a": 12.232, "c": 9.343}, "sites": [["Sr", "18f", 0.0346, 0.4669, 0.3131], ["Cd", "3a", 0, 0, 0], ["Zr", "3b", 0, 0, 0.5], ["B", "18f", 0.0602, 0.1954, 0.2358], ["O", "18f", 0.0087, 0.265, 0.188], ["O", "18f", 0.0315, 0.8667, 0.1527], ["O", "18f", 0.0456, 0.1605, 0.381]], "relaxed_in": "r²SCAN", "before_relaxation": {"source": "a calculated one from the Materials Cloud three-dimensional crystals database, as copied in the data set Massive Atomic Diversity", "space_group": "R-3", "cell": {"a": 12.129, "c": 9.321}, "sites": [["Sr", "18f", 0.0344, 0.4669, 0.3129], ["Cd", "3a", 0, 0, 0], ["Zr", "3b", 0, 0, 0.5], ["B", "18f", 0.0604, 0.1954, 0.2352], ["O", "18f", 0.0092, 0.2664, 0.1863], ["O", "18f", 0.0294, 0.8652, 0.1526], ["O", "18f", 0.0459, 0.1611, 0.3812]]}}, "notes_on_the_results": {"notes": ["Through its 9 O, Sr shares faces with 2 Sr and 1 Zr, edges with 5 Sr and 3 B, and corners with 4 Sr, 2 Cd and 3 B. Through its 6 O, Cd shares corners with 12 Sr and 6 B. Through its 6 O, Zr shares faces with 6 Sr, and corners with 6 B. Through its 3 O, B shares edges with 3 Sr, and corners with 3 Sr, 1 Cd and 1 Zr.", "The formation energy is relative to fcc Sr (ferromagnetic in r²SCAN, unlike the real metal; the moments lower that metal by about 8 meV per Sr atom), hcp Cd, ω-Zr (lower in r²SCAN than its usual form), α-rhombohedral B and O₂ molecules.", "No moments survive from a start with parallel spins.", "The band gap is indirect, from the zone-boundary point k = (0, 1, 0.5) to Γ. The least direct gap lies at Γ. Here k is in the reciprocal axes of the conventional cell."]}, "run_times": {"relaxation_and_ground_state": ["The learned potential PET-MAD, first guess at the structure, which DFT may not use (32 atoms): 10 s on 4 vCPUs (AMD EPYC).", "r²SCAN single point, 2 runs (32 atoms): 8 s (3×3×3 k-mesh, spin-polarised) and 9 s (100 k-points) on 16 vCPUs (AMD EPYC).", "r²SCAN relaxation (32 atoms, 3×3×3 k-mesh, 5 steps): 10 s on 16 vCPUs (AMD EPYC).", "r²SCAN single point with band energies (32 atoms, 3×3×3 k-mesh, bands at 50 k-points): 15 s on 16 vCPUs (AMD EPYC).", "r²SCAN single point with band energies (32 atoms, 3×3×3 k-mesh, bands at 6 k-points): 16 s on 4 vCPUs (AMD EPYC).", "Together these used 13 vCPU-minutes."]}}